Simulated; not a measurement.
{"formula": "Ca2NiNbO6", "space_group": "P2_1/m", "property": "relaxed structure and formation energy", "method": {"name": "r²SCAN+U (U = 2.4 eV on Ni)", "program": "dft", "known_error": "On oxides and halides with a U in our tests, it missed measured formation enthalpies by 0.03 eV per atom and volumes by 1% on average. Its competing phases and elements may have used any of our builds. Put on one zero, their energies agreed within 0.13 meV per atom in nine of ten, but about one magnetic run in fifty ended in another state."}, "notes": ["A learned potential took the relaxation's first steps, and DFT finished it. No distortion of lower symmetry was looked for, except any that an order of spins or orbitals brings, so the crystal may be unstable against one.", "The hull is built from a list of measured and predicted phases of these elements, in the same method. Most of those were relaxed by a learned potential and then loosely by DFT, which in a few left the potential's cell as it was.", "The energies of the metals with a U, and of O₂, F₂ and Cl₂, each have a shift that is fitted to measured formation enthalpies.", "The states at the Fermi level are averaged over about 0.1 eV.", "A label such as Ca1 counts that element's sites, in the structure's order.", "The formation energy is relative to fcc Ca, Ni's fitted energy, bcc Nb and O₂'s fitted energy.", "Our list of phases has no other structure of this formula, so none was compared.", "r²SCAN+U can choose the wrong magnetic order, or give one to a crystal that really has none."], "caution": "Some of these results are doubtful; see the notes after them.", "values": {"formation_energy_eV_per_atom": -2.705, "energy_above_hull_meV_per_atom": 44, "band_gap_eV": 0.0, "states_at_fermi_level_per_eV_per_atom": 0.17, "unenhanced_sommerfeld_coefficient_mJ_per_K2_per_mol_of_atoms": 0.4, "density_g_per_cm3": 4.76, "volume_Å3_per_atom": 11.44, "magnetic_order": "ferromagnetic", "kind_of_order_is_decided_in_this_method": false, "net_moment_μB_per_formula_unit": 1.0, "dimensions_of_bonding": 3, "is_polar": false, "nearest_neighbours_Å": {"Nb–O": 1.96, "Ni–O": 1.98, "Ca–O": 2.31}, "neighbours": {"Ca1": "8 O at 2.33 to 2.65 Å [1 more O at 3.15 Å]", "Ca2": "8 O at 2.31 to 2.74 Å [2 more O at 3.12 to 3.18 Å]", "Ni": "6 O (2 at 1.98, 2 at 1.99 and 2 at 2.04 Å) [NiO₆ octahedron]", "Nb": "6 O (2 at 1.96, 2 at 1.97 and 2 at 1.99 Å) [NbO₆ octahedron]", "O1": "2 Nb at 1.99 Å (151° apart) and 2 Ca at 2.33 and 2.47 Å", "O2": "2 Ni at 1.99 Å (150° apart) and 2 Ca at 2.31 and 2.33 Å", "O3 and O4": "1 Nb at 1.96 to 1.97 Å, 1 Ni at 1.98 to 2.04 Å (Nb–O–Ni 152 to 153°) and 3 Ca at 2.34 to 2.74 Å"}, "shortest_distances_of_other_pairs_Å": {"Ca–Ni": 3.08, "Ca–Nb": 3.19, "Ca–Ca": 3.7, "Ni–Nb": 3.83, "Ni–Ni": 3.84, "Nb–Nb": 3.84}, "lowest_mixture_of_other_formulas": [{"formula": "Ca4Nb2O9", "space_group": "P2_1/c", "share_of_atoms": 0.75, "formation_energy_eV_per_atom": -3.332, "structure_is_from": "the Materials Project"}, {"formula": "Ni7O8", "space_group": "Fm-3m", "share_of_atoms": 0.214, "formation_energy_eV_per_atom": -1.166, "structure_is_from": "our own calculations"}, {"formula": "O2", "share_of_atoms": 0.036}], "energy_above_that_mixture_meV_per_atom": 44}, "structure": {"cell": {"a": 5.382, "b": 7.686, "c": 5.533, "beta": 90.9}, "sites": [["Ca", "2e", 0.0097, 0.25, 0.4356], ["Ca", "2e", 0.4835, 0.25, 0.9593], ["Ni", "2a", 0, 0, 0], ["Nb", "2d", 0.5, 0, 0.5], ["O", "2e", 0.5891, 0.25, 0.5268], ["O", "2e", 0.9085, 0.25, 0.0253], ["O", "4f", 0.2112, 0.0428, 0.7032], ["O", "4f", 0.2941, 0.0456, 0.2101]], "relaxed_in": "r²SCAN+U (U = 2.4 eV on Ni)", "before_relaxation": {"source": "a calculated one from the Open Quantum Materials Database", "space_group": "P2_1/m", "cell": {"a": 5.389, "b": 7.677, "c": 5.579, "beta": 91.08}, "sites": [["Ca", "2e", 0.012, 0.25, 0.4307], ["Ca", "2e", 0.4797, 0.25, 0.9538], ["Ni", "2a", 0, 0, 0], ["Nb", "2d", 0.5, 0, 0.5], ["O", "2e", 0.5982, 0.25, 0.532], ["O", "2e", 0.903, 0.25, 0.0267], ["O", "4f", 0.2065, 0.046, 0.7011], ["O", "4f", 0.2972, 0.05, 0.2069]]}}, "notes_on_the_results": {"notes": ["Another state ties with parallel spins, which are shown by convention.", "Through its 8 O, Ca1 shares faces with 2 Ni, edges with 4 Ca and 4 Nb, and corners with 6 Ca and 2 Ni. Through its 8 O, Ca2 shares faces with 2 Nb, edges with 4 Ca and 4 Ni, and corners with 6 Ca and 2 Nb. Through its 6 O, Ni shares faces with 2 Ca, edges with 4 Ca, and corners with 2 Ca, 2 Ni (Ni–O–Ni 150°) and 4 Nb. Through its 6 O, Nb shares faces with 2 Ca, edges with 4 Ca, and corners with 2 Ca, 4 Ni and 2 Nb (Nb–O–Nb 151°).", "The magnetic order is undecided, since the lowest states are too close to rank with confidence.", "Occupations of the d shells' natural orbitals, out of 1 for each spin, with U = 2.4 eV on Ni: Ni, majority 1.00 × 2, 0.99, 0.93, 0.80 and minority 1.00 × 2, 0.99, 0.24, 0.20.", "The electrons with a U may settle in several states, and this is the lowest that a search found in this cell.", "It has no gap, as the valence and conduction bands overlap, by at least 0.52 eV.", "The crystal comes out as a metal with its U, which suits insulators: a U favours moments, and an order of charges or orbitals that would open a gap can be missed."]}, "run_times": {"relaxation_and_ground_state": ["The learned potential PET-OMat, first guess at the structure, which DFT may not use (20 atoms): 8 s on 4 vCPUs (AMD EPYC).", "r²SCAN+U single point, 5 runs (20 atoms): from 15 s (24 k-points, spin-polarised, light settings) to 26 s (36 k-points, spin-polarised) on 4 vCPUs (AMD EPYC), summing to 99 s.", "r²SCAN+U single point, 21 runs (spin-polarised): from 11 s (20 atoms, 108 k-points, light settings) to 99 s (40 atoms, 200 k-points) on 16 vCPUs (AMD EPYC), summing to 14 min.", "r²SCAN+U search for the lowest filling of the orbitals, 2 runs (20 atoms, 12 k-points, spin-polarised, light settings): 17 to 28 s each on 4 vCPUs (AMD EPYC).", "r²SCAN+U relaxation, 2 runs (spin-polarised): 38 s (20 atoms, 168 k-points, 6 steps) and 94 s (40 atoms, 45 k-points, 7 steps) on 16 vCPUs (AMD EPYC).", "r²SCAN+U single point with band energies, 2 runs (20 atoms, 400 k-points, spin-polarised): 37 s (bands at 15 k-points) and 52 s (bands at 260 k-points) on 16 vCPUs (AMD EPYC).", "Together these used 4.8 vCPU-hours."]}}